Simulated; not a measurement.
{"formula": "Ba8In3Ga2", "space_group": "Cmmm", "property": "Bader charges", "method": {"name": "r²SCAN, with Bader's analysis of the density", "program": "our DFT code", "known_error": "In our tests on over 100 crystals, our DFT code's and VASP's mean charges of an element differed by 0.01 e in the median, and by about 0.3 e at most, in perchlorates, where our DFT code's match a calculation with all the electrons."}, "notes": ["Sites are numbered by element in the order of the structure's list, and are given only where an element's atoms differ by 0.05 e or more.", "A Bader charge is not an oxidation state: in a salt it's usually smaller, and in an alloy it also counts how the atoms share the space.", "Our own script averages the atoms' charges, and gives any maximum of the density on a bond between two like atoms of a non-metal or metalloid to those atoms.", "Electrons between the atoms, as in an electride, count as an atom's unless the density has a maximum there."], "caution": "The crystal's structure or ground state is in some doubt; see the notes after the results.", "structure": {"cell": {"a": 11.744, "b": 16.886, "c": 5.866}, "sites": [["Ba", "4i", 0, 0.1297, 0], ["Ba", "4i", 0, 0.3672, 0], ["Ba", "8q", 0.2483, 0.3692, 0.5], ["In", "2c", 0.5, 0, 0.5], ["In", "4g", 0.2565, 0, 0], ["Ga", "4j", 0, 0.25, 0.5]], "relaxed_in": "r²SCAN", "starting_structure": "a calculated one from the Alexandria database"}, "values": {"mean_charges_e": {"Ba": 1.04, "In": -1.48, "Ga": -1.95}, "charges_of_unlike_sites_e": {"In1": -0.98, "In2": -1.73}, "mean_basin_volumes_Å3": {"Ba": 37.1, "In": 55.8, "Ga": 58.7}}, "ground_state": {"method": "r²SCAN", "program": "our DFT code", "energy_above_hull_meV_per_atom": 91, "magnetic_order": "ferrimagnetic"}, "notes_on_the_results": {"notes": ["The remaining notes are on the crystal's structure and ground state.", "DFT often gives a metal weak moments that the real one lacks, so this one's may not be real."]}, "run_times": {"this_property": ["Our DFT code, r²SCAN single point with Bader charges, 2 runs (13 atoms, 144 k-points, spin-polarised): 75 s to 1.9 min each on 16 vCPUs (AMD EPYC)."]}}